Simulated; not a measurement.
{"formula": "Sc2PtSn", "space_group": "P4/mmm", "property": "relaxed structure and formation energy", "method": {"name": "r²SCAN", "program": "our DFT code", "known_error": "On alloys and other crystals with few anions or none in our tests, it missed measured formation enthalpies by 0.05 eV per atom and volumes by 1.5% on average. Its competing phases and elements may have used any of our builds. Put on one zero, their energies agreed within 0.13 meV per atom in nine of ten, but about one magnetic run in fifty ended in another state."}, "notes": ["A learned potential took the relaxation's first steps, and DFT finished it. No distortion of lower symmetry was looked for, except any that an order of spins or orbitals brings, so the crystal may be unstable against one.", "The values with spin–orbit coupling rest on a further run, with no atom moved. All the others leave it out. In our tests on six compounds, our DFT code and VASP differed by 0.01 eV per atom on average in the coupling's effect on the formation energy.", "The hull is built from a list of measured and predicted phases of these elements, in the same method. Most of those were relaxed by a learned potential and then loosely by DFT, which in a few left the potential's cell as it was.", "In our tests the cohesive energies of 22 transition metals missed by 0.4 eV per atom on average, and a compound carries its elements' errors in proportion.", "The states at the Fermi level are averaged over about 0.1 eV.", "The formation energy is relative to hcp Sc (ferromagnetic in r²SCAN, unlike the real metal; the moments lower that metal by about 40 meV per Sc atom), fcc Pt and grey Sn.", "r²SCAN puts grey tin, the reference for Sn, about 0.1 eV per atom too far below white tin, the metal (against the real difference in Mehl et al., arXiv:2010.07168). So a metal's formation energy can be about 0.1 eV too high for each Sn atom, as our fit to measured intermetallics also finds, with a wide scatter. That changes its energy above the hull only where elemental Sn is a competing phase."], "structure": {"cell": {"a": 3.292, "c": 7.489}, "sites": [["Sc", "2g", 0, 0, 0.2171], ["Pt", "1c", 0.5, 0.5, 0], ["Sn", "1d", 0.5, 0.5, 0.5]], "relaxed_in": "r²SCAN", "before_relaxation": {"source": "a calculated one from the Alexandria database", "space_group": "P4/mmm", "cell": {"a": 3.26, "c": 7.689}, "sites": [["Sc", "2g", 0, 0, 0.2183], ["Pt", "1c", 0.5, 0.5, 0], ["Sn", "1d", 0.5, 0.5, 0.5]]}}, "values": {"formation_energy_eV_per_atom": -0.928, "energy_above_hull_meV_per_atom": 117, "cohesive_energy_eV_per_atom": 5.18, "band_gap_eV": 0.0, "states_at_fermi_level_per_eV_per_atom": 0.45, "unenhanced_sommerfeld_coefficient_mJ_per_K2_per_mol_of_atoms": 1.07, "density_g_per_cm3": 8.26, "volume_Å3_per_atom": 20.29, "magnetic_order": "none", "formation_energy_with_spin_orbit_eV_per_atom": -0.914, "band_gap_with_spin_orbit_eV": 0.0, "states_at_fermi_level_with_spin_orbit_per_eV_per_atom": 0.46, "dimensions_of_bonding": 3, "is_polar": false, "nearest_neighbours_Å": {"Sc–Pt": 2.84, "Sc–Sn": 3.15}, "neighbours": {"Sc": "4 Pt at 2.84 Å, 4 Sn at 3.15 Å and 5 Sc (1 at 3.25 and 4 at 3.29 Å)", "Pt": "8 Sc at 2.84 Å and 4 Pt at 3.29 Å", "Sn": "8 Sc at 3.15 Å and 4 Sn at 3.29 Å"}, "shortest_distances_of_other_pairs_Å": {"Pt–Sn": 3.74}, "lowest_mixture_of_other_formulas": [{"formula": "Sc5Sn3", "space_group": "P6_3/mcm", "share_of_atoms": 0.4, "formation_energy_eV_per_atom": -0.753, "structure_is_from": "the Materials Project"}, {"formula": "ScPt", "space_group": "Cmcm", "share_of_atoms": 0.3, "formation_energy_eV_per_atom": -1.32, "structure_is_from": "OQMD"}, {"formula": "ScPtSn", "space_group": "F-43m", "share_of_atoms": 0.3, "formation_energy_eV_per_atom": -1.107, "structure_is_from": "OQMD"}], "energy_above_that_mixture_meV_per_atom": 101}, "notes_on_the_results": {"notes": ["The crystal lies 117 meV per atom above another structure of this formula, one from Alexandria in space group P2_1/m. That structure has a formation energy of −1.045 eV per atom and 20.8 Å³ per atom, and is listed with 8 atoms in its primitive cell. On its own mesh of k-points, that structure's gap is zero in r²SCAN.", "The ScPt in the mixture lies 15 meV per atom below a measured form, which is in space group Pm-3m (COD 1523662).", "The ScPtSn in the mixture lies 28 meV per atom below a measured form, which is in space group P-62c (COD 7222598).", "No lower state came from starting with parallel or opposed spins."]}, "run_times": {"relaxation_and_ground_state": ["The learned potential PET-MAD, first guess at the structure, which DFT may not use (4 atoms): 12 s on 4 vCPUs (Intel Xeon).", "Our DFT code, r²SCAN single point, 11 runs: from 6 s (4 atoms, 384 k-points, light settings) to 25 s (8 atoms, 256 k-points, spin-polarised, light settings) on 4 vCPUs (Intel Xeon), summing to 2.8 min.", "Our DFT code, r²SCAN relaxation (4 atoms, 486 k-points, 5 steps): 20 s on 4 vCPUs (Intel Xeon).", "Our DFT code, r²SCAN relaxation (4 atoms, 2,700 k-points, 6 steps): 25 s on 16 vCPUs (Intel Xeon).", "Our DFT code, r²SCAN single point with band energies (4 atoms, 576 k-points, bands at 228 k-points): 23 s on 4 vCPUs (Intel Xeon).", "Our DFT code, r²SCAN single point with density of states (4 atoms, 2,000 k-points): 19 s on 4 vCPUs (Intel Xeon).", "Our DFT code, r²SCAN+SOC single point with density of states (4 atoms, 2,000 k-points): 32 s on 16 vCPUs (Intel Xeon).", "Together these used 31 vCPU-minutes."]}}